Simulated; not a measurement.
{"film": "amorphous In–Zn oxide (In:Zn = 1:5)", "defect": "an oxygen vacancy", "method": "Plane-wave PAW DFT in VASP 6.6.1, with the potentials In_d, Ga_d_GW, Zn, O and H, at 450 eV, in a periodic amorphous cell of about 72 metal atoms, made self-consistent at the one k-point (¼, ¼, ¼). Each run begins with a rough one in PBEsol, which in a charged cell gives a BRMIX warning, as it starts from neutral atoms. Every run is a single point at a structure that r²SCAN relaxed in our DFT code, in a cell that a learned potential had quenched. A defect's structure is a minimum from a search about one site. It needn't be the lowest there, nor its charge the stable one. The cell has one defect for about 100 O, and a uniform background cancels any charge. Its O are matched to the perfect film's by the least movement, which also names any vacant site, and a distance from the defect is from the nearest of that site and its H. r²SCAN and LAK are meta-GGAs, and HSE06 is a screened hybrid. A quadrupole coupling, as NMR sees it, is C_Q = eQV_zz/h, where V_zz is the largest principal value in size of the electric field gradient at the nucleus, with the atoms at rest and no spin. η is that tensor's asymmetry, from 0 to 1, and near 1 the sign of C_Q means little. Q is 2.85783 for ²H, −25.58 for ¹⁷O, 772 for ¹¹⁵In, 107 for ⁷¹Ga and 122 for ⁶⁷Zn, in mb (Pyykkö, Mol. Phys. 116, 1328, 2018), the last good to 8%. The cores are frozen, so their polarisation is left out. The atoms described are any H, any hydroxyl's O, the nearest metal to any H on metal and, where electrons are trapped, the nearby metal or pair of metals whose spheres gain most s electrons in r²SCAN. Beside an H, those must also match the metals that hold the electrons in our DFT code. If that leaves no O or no metal, the most changed one is added, which is that within 4 Å whose 1s level the defect moves most, up or down. In, Ga and Zn count as bonded to O within 2.65, 2.35 and 2.5 Å, and to H within 2.45, 2.2 and 2.25, and H to O within 1.3.", "film's_making": "The film is modelled by 6 cubic, periodic and stoichiometric cells of 150 atoms, with no surface and no hydrogen of their own. A learned potential cooled each from a melt, at 30 K/ps from 1,900 to 700 K, at no pressure. Most compositions were cooled more slowly, but those like this one then tend to crystallise. 2 more of this film's cells were dropped for beginning to crystallise. r²SCAN relaxed the cells to zero pressure, though a cube keeps a shear stress of about 1 GPa, and aged them: it put a vacancy (neutral, and +2) or a proton at each O, or a hydride beside each metal atom, relaxed, undid that and relaxed again, and kept any form that was over 0.04 eV lower with no O–O or metal–metal bond. A wider search can still find lower ones. A sputtered or ALD film isn't made so, and its structure may differ.", "known_errors": "Against PySCF's r²SCAN with all electrons in 11 small molecules, the gradients at In, Ga and Zn were on average 10 to 12% too small with the usual potentials, and 2 to 4% with semicore ones, which free the next s and p shells. With either they were about 4% too small at O, and 3% too large at H. In four cells of amorphous InGaZnO₄, semicore potentials raised In's by 10%, Ga's by 9% and Zn's by 4%. No value here is corrected for that. In five defects' cells with the usual potentials, a cutoff of 600 eV or four k-points moved an element's in r²SCAN by under 1% on average. No larger cell was tried, and no second code has repeated a film.", "lab_check": "Against seven measured couplings of Zn, Ga and O in crystalline oxides and hydroxides, r²SCAN's median miss was 20%, which misses our bar of 15%, LAK's 20% and HSE06's 18%. r²SCAN's were 20 to 26% too small at three Ga, 43% at the one Zn, and up to 17% too large at three O. With semicore potentials, which we tried afterwards, its median miss was 18%. We found none at In or H, or in a film.", "series": "Quadrupole couplings: oxygen vacancies in amorphous In–Zn oxide (In:Zn = 1:5)", "cell": {"name": "cell 3, site 88", "atoms_with_no_defect": "In12 Zn60 O78", "side_Å": 12.24, "film's_density_g/cm³": 5.92}, "charge": "0", "metals_about_the_vacant_site_in_the_perfect_film": "InZn3", "atoms_within_4_Å_of_the_defect_or_described_below,_by_their_numbers_in_this_cell,_xyz_in_Å": "the vacant site: 0.00 0.00 0.00; Zn 63: 1.41 0.69 0.50; Zn 13: 1.09 0.15 -1.78; Zn 55: -1.11 -1.93 0.69; In 0: -2.20 1.35 0.08; O 112: -2.53 -0.72 0.58; O 126: 0.40 -2.75 0.04; O 120: -0.69 2.92 -0.29; O 139: 1.41 2.14 1.85; O 90: -1.84 1.38 2.22; O 81: -2.16 1.23 -2.03; Zn 38: 2.24 -2.39 0.59; Zn 43: 0.09 -2.78 -1.97; O 96: 1.12 -1.44 -2.93; O 99: 3.37 0.72 0.78; Zn 26: -2.07 -0.56 2.85; Zn 47: 1.06 3.42 0.39; Zn 33: -0.22 2.29 2.85; O 132: 2.02 1.50 -2.83; O 125: -1.41 -2.56 2.56; O 135: 1.70 -0.25 3.50; O 85: -1.88 -2.80 -1.97", "nuclei": [{"nucleus": "¹⁷O of atom 135", "is": "the most changed O within 4 Å", "neighbours_(and_how_many_O_each_metal_has)": "Zn at 1.94 Å (4 O), Zn at 1.95 Å (4 O), In at 2.11 Å (5 O)", "from_the_defect_Å": 3.9, "in_the_perfect_film": "Zn at 2.02 Å (4 O), Zn at 2.03 Å (4 O), Zn at 2.11 Å (4 O), In at 2.23 Å (5 O)", "moved_from_there_Å": 0.25, "in_the_perfect_film_in_r²SCAN": {"C_Q_MHz": 2.63, "η": 0.86}, "C_Q_MHz": {"r²SCAN": -3.71, "LAK": -3.55, "HSE06": -3.89}, "η": {"r²SCAN": 0.74, "LAK": 0.69, "HSE06": 0.75}}, {"nucleus": "⁶⁷Zn of atom 13", "is": "a metal with a share of the trapped electrons", "neighbours": "O at 1.95 and 1.97 Å; nearest metal Zn at 2.36 Å", "from_the_defect_Å": 2.09, "in_the_perfect_film": "O at 1.98, 2.02, 2.02 and 2.19 Å; nearest metal Zn at 3.00 Å", "moved_from_there_Å": 0.69, "s_electrons_gained_in_r²SCAN": 0.15, "in_the_perfect_film_in_r²SCAN": {"C_Q_MHz": -17.3, "η": 0.86}, "C_Q_MHz": {"r²SCAN": 42.3, "LAK": 43.4, "HSE06": 43.3}, "η": {"r²SCAN": 0.24, "LAK": 0.26, "HSE06": 0.27}}, {"nucleus": "⁶⁷Zn of atom 63", "is": "a metal with a share of the trapped electrons", "neighbours": "O at 1.98 and 1.99 Å; nearest metal Zn at 2.36 Å", "from_the_defect_Å": 1.65, "in_the_perfect_film": "O at 1.88, 2.02, 2.07 and 2.11 Å; nearest metal In at 2.70 Å", "moved_from_there_Å": 0.82, "s_electrons_gained_in_r²SCAN": 0.14, "in_the_perfect_film_in_r²SCAN": {"C_Q_MHz": -25.7, "η": 0.34}, "C_Q_MHz": {"r²SCAN": 39.5, "LAK": 40.2, "HSE06": 40.8}, "η": {"r²SCAN": 0.67, "LAK": 0.69, "HSE06": 0.71}}], "other_atoms_within_4_Å": {"columns": "the atom (and its neighbours), its distance from the defect in Å, C_Q in MHz in the perfect film in r²SCAN, the same here in r²SCAN, LAK and HSE06, and η here in r²SCAN", "rows": ["Zn 55 (3 O, was 4 O) 2.33 39.1 52.3 53.0 53.3 0.64", "In 0 (5 O, was 6 O) 2.58 170 252 250 266 0.50", "O 112 (InZn3) 2.69 -2.26 3.19 3.00 3.34 0.52", "O 126 (Zn4) 2.78 -1.81 2.13 2.02 2.19 0.83", "O 120 (In2Zn, was In3Zn) 3.02 3.18 3.88 3.69 4.08 0.24", "O 139 (InZn3) 3.16 -2.15 1.19 1.04 1.34 0.95", "O 90 (InZn3) 3.20 1.59 1.98 1.90 2.06 0.62", "O 81 (In3, was In3Zn) 3.21 -1.17 4.02 3.67 4.33 0.93", "Zn 38 (4 O) 3.32 19.4 20.5 21.0 20.9 0.69", "Zn 43 (4 O) 3.41 12.3 12.8 13.2 13.1 0.49", "O 96 (InZn3) 3.45 -2.15 2.24 2.07 2.35 0.95", "O 99 (InZn3) 3.53 -2.19 -2.03 -1.89 -2.21 0.41", "Zn 26 (5 O) 3.57 9.7 8.4 8.6 8.5 0.78", "Zn 47 (4 O) 3.60 22.0 18.1 18.4 18.4 0.73", "Zn 33 (4 O) 3.66 13.1 16.6 16.8 17.0 0.50", "O 132 (Zn4) 3.78 -2.28 1.32 1.26 1.38 0.78", "O 125 (Zn4) 3.88 -3.23 -2.94 -2.80 -3.02 0.59", "O 85 (Zn4) 3.90 1.13 1.29 1.22 1.29 0.34"]}, "run_times": ["r²SCAN ground state, with core levels and field gradients, in VASP, 2 runs (149 to 150 atoms): 338 to 383 s each on 16 vCPUs (AMD EPYC).", "LAK ground state, with core levels and field gradients, in VASP (149 atoms): 495 s on 16 vCPUs (AMD EPYC).", "HSE06 ground state, with core levels and field gradients, in VASP (149 atoms): 1,657 s on 16 vCPUs (AMD EPYC)."]}